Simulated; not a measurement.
{"formula": "La2FeC2", "space_group": "Pnma", "property": "magnetic ground state among collinear orders", "method": {"name": "r²SCAN", "program": "dft", "known_error": "On metals of V to Ni other than oxides and halides in our tests, it told rightly whether a magnet has a net moment or is an antiferromagnet in 82 of 96, made strong magnets' net moments 14% too large on average, and gave moments to 13 of 22 that have no magnetic order. Its competing phases and elements may have used any of our builds. Put on one zero, their energies agreed within 0.13 meV per atom in nine of ten, but about one magnetic run in fifty ended in another state."}, "notes": ["The moments are spins alone, and a site's is that within a sphere whose radius is about 0.4 of its atom's shortest bond.", "A label such as C1 counts that element's sites, in the structure's order.", "r²SCAN puts the magnetic metals Cr, Fe and Co too low in energy beside many of their compounds, so one that has been made can seem unstable, most of all where that element is among its competing phases.", "Plain r²SCAN's moments in the antiferromagnetic metals that we tested were about right where the measured ones are large, but 1 to 2 μB too high where those are about 2 μB or less. Plain r²SCAN also gives moments, small or large, to many metals that have no magnetic order."], "caution": "Some of these results are doubtful; see the notes after them.", "values": {"magnetic_order": "antiferromagnetic", "kind_of_order_is_decided_in_this_method": true, "net_moment_μB_per_formula_unit": 0.0, "site_moments_μB": {"Fe": [0.96, -0.96], "C1": [0.04, -0.04]}, "list_of_orders": [{"order": "the ground state's order (spins opposed in all of the Fe–Fe pairs at 3.57 Å, none at 5.30 Å and none at 5.33 Å)", "energy_meV_per_magnetic_atom": -21}, {"order": "spins opposed in all of the Fe–Fe pairs at 3.57 Å, none at 5.30 Å and all at 5.33 Å", "energy_meV_per_magnetic_atom": -18.5}, {"order": "spins opposed in all of the Fe–Fe pairs at 3.57 Å, all at 5.30 Å and half at 5.33 Å (0.6 μB on Fe)", "energy_meV_per_magnetic_atom": -5.5}, {"order": "spins opposed in half of the Fe–Fe pairs at 3.57 Å, none at 5.30 Å and none at 5.33 Å (0.3 μB on Fe)", "energy_meV_per_magnetic_atom": -0.4}, {"order": "no moments", "energy_meV_per_magnetic_atom": 0}]}, "structure": {"cell": {"a": 6.057, "b": 5.298, "c": 11.163}, "sites": [["La", "4c", 0.0519, 0.25, 0.2099], ["La", "4c", 0.2288, 0.25, 0.5453], ["Fe", "4c", 0.2379, 0.25, 0.8371], ["C", "4c", 0.2278, 0.25, -0.002], ["C", "4c", 0.4911, 0.25, 0.7526]], "relaxed_in": "r²SCAN", "starting_structure": "a guess, made by putting other elements into a known structure and scaling its cell"}, "ground_state": {"method": "r²SCAN", "program": "dft", "energy_above_hull_meV_per_atom": 123}, "notes_on_the_results": {"notes": ["By their coarse meshes of k-points, the list's energies can be several meV off.", "The crystal's relaxation moved far from the starting structure.", "Spins are opposed in all of the Fe–Fe pairs at 3.60 Å. The spins form alternating (110) layers, 2.0 Å apart.", "This is the lowest state found from 22 collinear starts. The list's distances and energies, per Fe, are from rougher runs with fewer k-points, on the structure relaxed from parallel spins. With the two compared states relaxed and with the full k-points, this state lies 30 meV per Fe below the state without moments."]}}